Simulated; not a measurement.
{"formula": "Y5Si3C", "space_group": "P6_3/mcm", "property": "relaxed structure and formation energy", "method": {"name": "r²SCAN", "program": "dft", "known_error": "On alloys and other crystals with few anions or none in our tests, it missed measured formation enthalpies by 0.05 eV per atom and volumes by 1.5% on average. Its competing phases and elements may have used one too. Put on one zero, their energies agreed within 0.13 meV per atom in nine of ten, but about one magnetic run in fifty ended in another state."}, "notes": ["A learned potential took the relaxation's first steps, and DFT finished it. No distortion of lower symmetry was looked for, except any that an order of spins or orbitals brings, so the crystal may be unstable against one.", "The hull is built from a list of measured and predicted phases of these elements, in the same method. Most of those were relaxed by a learned potential and then loosely by DFT, which in a few left the potential's cell as it was.", "In our tests the cohesive energies of 22 transition metals missed by 0.4 eV per atom on average, and a compound carries its elements' errors in proportion.", "The states at the Fermi level are averaged over about 0.1 eV.", "A label such as Y1 counts that element's sites, in the structure's order.", "Our list of phases has no other structure of this formula, so none was compared."], "structure": {"cell": {"a": 8.448, "c": 6.476}, "sites": [["Y", "4d", "1/3", "2/3", 0], ["Y", "6g", 0.2217, 0, 0.25], ["Si", "6g", 0.5888, 0, 0.25], ["C", "2b", 0, 0, 0]], "relaxed_in": "r²SCAN", "before_relaxation": {"source": "a calculated one from the Materials Project", "space_group": "P6_3/mcm", "cell": {"a": 8.45, "c": 6.467}, "sites": [["Y", "4d", "1/3", "2/3", 0], ["Y", "6g", 0.2235, 0, 0.25], ["Si", "6g", 0.591, 0, 0.25], ["C", "2b", 0, 0, 0]]}}, "values": {"formation_energy_eV_per_atom": -0.719, "energy_above_hull_meV_per_atom": 48, "cohesive_energy_eV_per_atom": 5.41, "band_gap_eV": 0.0, "states_at_fermi_level_per_eV_per_atom": 0.7, "unenhanced_sommerfeld_coefficient_mJ_per_K2_per_mol_of_atoms": 1.66, "density_g_per_cm3": 4.49, "volume_Å3_per_atom": 22.24, "magnetic_order": "none", "dimensions_of_bonding": 3, "is_polar": false, "nearest_neighbours_Å": {"Y–C": 2.48, "Y–Si": 3.01}, "neighbours": {"Y1": "6 Si at 3.02 Å and 2 Y at 3.24 Å", "Y2": "2 C at 2.48 Å (82° apart), 5 Si (2 at 3.01, 1 at 3.10 and 2 at 3.61 Å) and 2 Y at 3.24 Å", "Si": "9 Y (7 at 3.01 to 3.10 and 2 at 3.61 Å) and 2 Si at 3.57 Å", "C": "6 Y at 2.48 Å [CY₆ octahedron, angles 82 to 98°]"}, "lowest_mixture_of_other_formulas": [{"formula": "Y15Si9C", "space_group": "P6_3mc", "share_of_atoms": 0.661, "formation_energy_eV_per_atom": -0.794, "structure_is_by_analogy": true}, {"formula": "YSi", "space_group": "Cmcm", "share_of_atoms": 0.191, "formation_energy_eV_per_atom": -0.9, "structure_is_from": "the Materials Project"}, {"formula": "Y3C4", "space_group": "P4/mnc", "share_of_atoms": 0.148, "formation_energy_eV_per_atom": -0.475, "structure_is_from": "the Materials Project"}], "energy_above_that_mixture_meV_per_atom": 48}, "notes_on_the_results": {"notes": ["The formation energy is relative to hcp Y (ferromagnetic in r²SCAN, unlike the real metal; the moments lower it by about 40 meV per atom), diamond Si and graphite.", "The relaxed crystal is itself among the listed phases, one from the Materials Project, and the Materials Project or the COD lists a sample in its space group.", "No lower state came from starting with parallel spins."]}, "run_times": {"relaxation_and_ground_state": ["r²SCAN single point, 5 runs (18 atoms): from 11 s (150 k-points, light settings) to 27 s (36 k-points, spin-polarised) on 4 vCPUs, summing to 92 s.", "r²SCAN relaxation (18 atoms, 150 k-points, 5 steps): 35 s on 4 vCPUs (Intel Xeon 6975P-C).", "r²SCAN single point with band energies (18 atoms, 150 k-points, bands at 68 k-points): 13 s on 16 vCPUs (AMD EPYC).", "Together these used 12 vCPU-minutes."]}}